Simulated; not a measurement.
{"formula": "CaPtSb", "space_group": "Pnma", "property": "Bader charges", "method": {"name": "r²SCAN, with Bader's analysis of the density", "program": "our DFT code", "known_error": "In our tests on over 100 crystals, our DFT code's and VASP's mean charges of an element differed by 0.01 e in the median, and by about 0.3 e at most, in perchlorates, where our DFT code's match a calculation with all the electrons."}, "notes": ["A Bader charge is not an oxidation state: in a salt it's usually smaller, and in an alloy it also counts how the atoms share the space.", "Our own script averages the atoms' charges, and gives any maximum of the density on a bond between two like atoms of a non-metal or metalloid to those atoms.", "Electrons between the atoms, as in an electride, count as an atom's unless the density has a maximum there.", "The values leave out spin–orbit coupling."], "caution": "The crystal's structure or ground state is in some doubt; see the notes after the results.", "values": {"mean_charges_e": {"Ca": 1.41, "Pt": -1.32, "Sb": -0.09}, "mean_basin_volumes_Å3": {"Ca": 13.6, "Pt": 27.8, "Sb": 25.6}}, "structure": {"cell": {"a": 7.367, "b": 4.6, "c": 7.903}, "sites": [["Ca", "4c", 0.0075, 0.25, 0.1982], ["Pt", "4c", 0.3037, 0.25, 0.9153], ["Sb", "4c", 0.1872, 0.25, 0.5908]], "relaxed_in": "r²SCAN", "starting_structure": "a calculated one from the Materials Project"}, "ground_state": {"method": "r²SCAN", "program": "our DFT code", "energy_above_hull_meV_per_atom": 0, "magnetic_order": "none"}, "notes_on_the_results": {"notes": ["The remaining notes are on the crystal's structure and ground state.", "Learned potentials relaxed some other structures of this formula and put them higher, and DFT didn't calculate them, so one may still be lower."]}, "run_times": {"this_property": ["Our DFT code, r²SCAN single point with Bader charges (12 atoms, 320 k-points): 41 s on 4 vCPUs (AMD EPYC)."]}}